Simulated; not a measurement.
{"step": "MoO2(acac)2* → MoO2(CH3C(O)CC(CH3)O)(acac)* + H*", "covered_by": "CO*, 16 in the cell, or 9.1 a nm²", "abbreviations": {"acac": "acetylacetonate, C5H7O2"}, "face": "Mo(110)", "about": "Part of a network of reactions for the thermal atomic layer deposition of Mo on itself. The slab was cut from the crystal at rev-vdW-DF2's lattice (a = 3.149 Å), and is 6.7 Å thick, with its lowest 50% of atoms held. In rev-vdW-DF2's tests of this slab with Cl, CO and an adatom, a finer k-mesh than the energies' moved an energy of adsorption by up to 0.03 eV (1.5%), a wider cell (where the site was the same) by 0.02 eV (0.8%), and more held layers by 0.02 eV (0.9%), where the percentages are of those energies' mean size. ", "method": "Plane-wave PAW DFT in our DFT code. rev-vdW-DF2 made the structures and vibrations, from starts that learned potentials proposed, and r²SCAN+rVV10, optB88-vdW and RPBE are single points on those structures. optB88-vdW is close kin to rev-vdW-DF2, so their agreement shows little. RPBE has no dispersion, so it binds large fragments too weakly, to the slab and to each other. A star marks what is adsorbed. Energies are electronic, with no zero-point energy unless they say so. PET-MAD ran with D3 dispersion. The slab is Mo100, with its lowest 50 atoms held, in a cell of 1.75 nm² by 27.5 Å, with a dipole correction. Its k-mesh is 2×2 shifted for structures and 3×3 for energies, which are extrapolated from a Gaussian smearing of 0.2 eV. Each energy had a search for lower electronic states. rev-vdW-DF2's also tested for a magnet, and the other methods have spin only where it found one. In a bond or a structure the slab's atoms are marked (s) and the layer's (l), and z is from the slab's highest atom under the layer alone. Atoms count as bonded within 1.22 times the sum of their covalent radii plus 0.1 Å, and hollows of different stacking aren't told apart. Wavenumbers are with the slab held still, so by the reduced mass the stretch of a bond to one of its atoms is too low, by up to about half where that atom is much the lighter. The layer is held still too, so the stretch of a heavy atom's bond to one of its light atoms can be several times too low. The layer's copies are spectators, and whatever the equation names is added to them. Every structure has that same count, which stay whole on the slab but are arranged anew, and its energy is taken against the layer alone, as its own search arranged it, which needn't be the lowest way. What is added can squeeze the spectators into the rest of a small cell, which can cost more than on a wide face at this coverage. Only a metal atom that is added, bare or in a complex, may bond to spectators, and not if one of its ligands is their like. Any other bond to one counts as another species, and so as another step. Whether such a layer would form, or last at a process's temperature, isn't tested here. Each reactant and product is at its lowest found, in a cell of its own with the whole layer. But MoO2(acac)2* was sought by landing the free molecule, so a lower form may lie behind a barrier. A path may pass through such a form, and the values still count from the given one.", "the_layer_alone_in_rev-vdW-DF2": {"copies_by_their_bonds": {"C to 1 Mo": 5, "C to 3 Mo": 4, "C to 2 Mo": 3, "C to 2 Mo; O to 1 Mo": 2, "C to 3 Mo; O to 1 Mo": 1, "C to 4 Mo; O to 2 Mo": 1}}, "search": "The learned potential PET-MAD began 18 scans and 40 guesses with the bonds half made, tried tops in 112 further arrangements of the spectators, and refined the lowest. DFT tried 1 of its lowest paths, and a lower one may exist. Moves between sites, of the spectators too, are taken to be faster than the step.", "known_errors": ["Against 15 barriers of small molecules on Ru, Rh, Ir and NiAl, derived from measurements (three are those of functionals that match molecular beams, one of them RPBE), the mean absolute error was 0.41 eV (46% of the mean size) in rev-vdW-DF2, 0.50 (55%) in r²SCAN+rVV10, 0.35 (39%) in optB88-vdW and 0.16 (18%) in RPBE. On average rev-vdW-DF2 put the 7 from the gas 0.56 eV (77%) too low, the 5 splittings on the surface 0.29 eV (31%) too low and the 3 recombinations 0.28 eV (22%) too high. In rev-vdW-DF2, 29 differences between them of over 0.2 eV (0.87 on average) were 58% off, and 86% had the right sign. So rev-vdW-DF2 missed our pass mark (0.2 eV and 25%, with differences under 50% off and 85% right in sign). RPBE met it. Trends between faces are barely tested. No measured case had a halogen, a precursor or a large ligand, or was on Mo or a silicide.", "In all 26 whole reactions that were checked against tabulated enthalpies (of metal halides, carbonyls and RuO₄), all four methods put the way from the gaseous precursor to the film too far uphill, by a mean 1.6 to 1.9 eV a molecule (47% to 57% of the mean size). Their spread doesn't show this error, and how it's shared among the steps is unknown.", "That check is of clean faces. Among spectators only two values were checked, water's binding among O on Ru and CO's barrier to burning among O on Rh (with 0.44 of a layer, against the measured 0.5), and the mean absolute error was 0.18 eV (20% of the mean size) in rev-vdW-DF2, 0.33 (37%) in r²SCAN+rVV10, 0.18 (21%) in optB88-vdW and 0.27 (30%) in RPBE. These are too few for a pass.", "A lower arrangement may exist. A fragment that is no step's reactant has seldom had such a start.", "Of 161 random states and tops on covered faces, a search twice as long from another seed found one lower by over 0.1 eV for 29 (18%), by 1.12 eV at most, and only a higher one for 25. It found one for 1 of the 2 that had none.", "In 14 random cases with no spin in the narrower cells, VASP's r²SCAN+rVV10 gave the saddles' heights over their two ends within 0.008 eV of this program's on average (1.0% of their mean size), and 0.04 eV at worst."], "outcome": "The top is a saddle that was converged on DFT's forces, with a negative curvature along its mode. DFT relaxations from its two sides gave the structures before and after it. Those could stop at 0.05 eV/Å, so either may be a shelf and no true minimum.", "top_above_the_reactants_eV": {"covered": {"rev-vdW-DF2": 0.71, "r²SCAN+rVV10": 0.84}, "clean": {"r²SCAN+rVV10": 0.68, "optB88-vdW": 0.68, "RPBE": 0.7}}, "top_above_the_free_molecule_eV": {"covered": {"rev-vdW-DF2": -3.07, "r²SCAN+rVV10": -3.55, "optB88-vdW": -2.91, "RPBE": 1.94, "range": "5.49 eV, 191% of their mean size (0.64 eV without RPBE)", "signs": "differ, but only by RPBE's"}, "clean": {"rev-vdW-DF2": -5.41, "r²SCAN+rVV10": -5.99, "optB88-vdW": -5.27, "RPBE": -2.04}}, "rise_of_the_top_from_the_clean_face_eV": {"rev-vdW-DF2": 2.34, "r²SCAN+rVV10": 2.44, "optB88-vdW": 2.36, "RPBE": 3.98, "range": "1.64 eV, 59% of their mean size (0.10 eV without RPBE)", "signs": "agree"}, "entrance": "PET-MAD pressed the molecule through the layer onto the slab and lifted it off in several ways, and DFT relaxed only the highest point of the lowest one or two, with the height of its centre held and springs that keep its bonds from stretching far, which can raise it. A point whose layer then moved by over 0.8 Å is passed over, so the easiest way in may be lower. It lay 5.1 Å from the slab, and at -0.52 eV against the free molecule in rev-vdW-DF2. So no clear barrier over the gas was seen, but the potential may hide one further in. The layer moved by up to 0.4 Å in that relaxation, so a point further in may lie higher.", "rates": {"about": "By transition-state theory, at kT/h over the highest in free energy of the top and the two sides, with no tunnelling, diffusion or count of equivalent paths. Where two fragments meet, a constant is per site, and is to be multiplied by both coverages. The adsorbate's atoms vibrate harmonically on a rigid slab, with imaginary modes and those under 50 cm⁻¹ raised to that, which understates the entropy of what is loosely bound. They leave out the layer's own vibrations and the entropy of its arrangements. The products apart have no energy here, so no rise to them is counted.", "°C": [200, 300, 400], "forward": {"rev-vdW-DF2_zero_point_change_to_the_top_eV": -0.21, "rev-vdW-DF2_prefactor_over_the_top_at_300_°C_per_s": "2.7e+12", "log10_rate_constant_per_s": {"rev-vdW-DF2": [7.0, 8.0, 8.7], "r²SCAN+rVV10": [5.6, 6.8, 7.7], "optB88-vdW": [3.6, 5.2, 6.3], "RPBE": [-1.4, 1.1, 2.9], "range": [8.4, 6.9, 5.8], "range_without_RPBE": [3.4, 2.8, 2.4]}}, "from_the_gas": {"about": "Of an ideal gas that is trapped at every collision, and then either leaves or takes this step, on 15 sites a nm². It assumes a free way to where the path begins, which may be a ready hole in the layer, so the real chance may be orders of magnitude lower.", "collisions_per_site_and_s_at_10_Pa": [4500.0, 4100.0, 3700.0], "log10_chance_per_collision_if_the_way_in_is_free": {"rev-vdW-DF2": [0.0, 0.0, 0.0], "r²SCAN+rVV10": [0.0, 0.0, 0.0], "optB88-vdW": [0.0, 0.0, 0.0], "RPBE": [-29.2, -25.8, -23.3], "range": [29.2, 25.8, 23.3], "range_without_RPBE": [0.0, 0.0, 0.0]}}}, "in_rev-vdW-DF2": {"apart": {"MoO2(acac)2*": "Mo to 2 Mo; O to 1 Mo; O to 3 Mo (×2)"}, "along_the_path": {"before": {"eV_against_the_top_on_the_structures_mesh": -0.77, "parting_C8–H9_Å": 1.12, "bonded": "Mo to 3 Mo; C to 2 Mo; H to 1 Mo; C to 1 Mo; O to 2 Mo; O to 3 Mo (×2)"}, "top": {"eV_against_the_top_on_the_structures_mesh": 0.0, "parting_C8–H9_Å": 1.64, "bonded": "Mo to 3 Mo; C to 2 Mo; H to 2 Mo; C to 1 Mo; O to 2 Mo; O to 3 Mo (×2)"}, "after": {"eV_against_the_top_on_the_structures_mesh": -0.5, "parting_C8–H9_Å": 2.38, "bonded": "Mo to 3 Mo; C to 2 Mo; H to 2 Mo; C to 1 Mo; O to 1 Mo; O to 3 Mo (×2)"}}, "at_the_top": {"bonds_to_the_slab_Å": {"Mo1–Mo(s)": [2.61, 2.94, 3.1], "C8–Mo(s)": [2.26, 2.29], "H9–Mo(s)": [1.81, 2.07], "C10–Mo(s)": [2.17], "O15–Mo(s)": [2.35, 2.36], "O30–Mo(s)": [2.04, 2.1, 2.13], "O31–Mo(s)": [2.04, 2.06, 2.13]}, "own_bonds_Å": {"C2–C6": 1.48, "Mo1–O7": 2.12, "C6–O7": 1.27, "C6–C8": 1.47, "C8–C10": 1.53, "Mo1–O15": 2.15, "C10–O15": 1.4, "C16–C20": 1.49, "Mo1–O21": 2.02, "C20–O21": 1.29, "C20–C22": 1.4, "C22–C24": 1.4, "C24–C25": 1.49, "Mo1–O29": 1.98, "C24–O29": 1.3, "Mo1–O30": 2.08, "Mo1–O31": 2.05}, "bader_charge_e": -1.99, "bader_charges_e": {"Mo1": 1.9, "C2": 0.02, "C6": 0.8, "O7": -1.1, "C8": -0.47, "C10": 0.31, "C11": 0.03, "O15": -1.08, "C16": 0.02, "C20": 0.72, "O21": -1.1, "C22": -0.01, "C24": 0.7, "C25": 0.02, "O29": -1.08, "O30": -1.08, "O31": -1.08}, "work_function_eV": {"the_layer_alone": 6.41, "with_it": 5.05}, "wavenumbers_cm-1": "878i 52 61 76 88 100 102 112 124 139 144 159 173 176 193 213 226 239 253 265 272 290 291 300 307 336 372 379 395 417 461 472 477 506 527 528 530 558 558 589 598 637 652 657 743 754 782 854 901 942 943 980 984 999 1010 1011 1018 1026 1081 1139 1170 1211 1281 1314 1331 1347 1350 1361 1387 1409 1413 1414 1420 1423 1428 1436 1462 1496 1527 1605 2925 2932 2957 2958 3012 3014 3014 3022 3055 3059 3060 3084 3128", "to_the_nearest_spectators_Å": ["H9–C(l) 2.40", "H13–O(l) 2.51", "H19–O(l) 2.51"], "structure_Å": "Mo1 0.00 0.00 2.28; C2 0.06 -4.11 3.64; H3 0.87 -4.12 4.40; H4 -0.90 -4.16 4.17; H5 0.21 -4.98 3.00; C6 0.19 -2.83 2.90; O7 -0.18 -1.76 3.45; C8 0.93 -2.68 1.63; H9 1.91 -3.94 1.27; C10 2.20 -1.88 1.95; C11 3.00 -2.19 3.18; H12 3.22 -3.26 3.26; H13 3.95 -1.63 3.19; H14 2.44 -1.87 4.08; O15 2.03 -0.50 1.77; C16 1.89 2.09 5.60; H17 2.72 1.37 5.66; H18 1.58 2.41 6.60; H19 2.26 2.95 5.03; C20 0.75 1.47 4.84; O21 1.08 0.87 3.75; C22 -0.57 1.55 5.30; H23 -0.76 2.02 6.27; C24 -1.66 1.04 4.60; C25 -3.04 1.05 5.15; H26 -3.05 1.32 6.21; H27 -3.51 0.07 5.00; H28 -3.66 1.77 4.58; O29 -1.54 0.52 3.41; O30 0.53 1.71 1.21; O31 -1.49 -0.88 1.18; Mo(s) -1.04 0.87 0.05; Mo(s) -0.14 -1.72 -0.10; Mo(s) 1.72 0.80 -0.18; Mo(s) 0.75 -4.15 -0.11; Mo(s) 3.32 -4.41 -0.19; Mo(s) 2.74 -1.68 -0.13; Mo(s) 0.68 3.41 -0.02; Mo(s) -2.88 -1.60 -0.16; C(l) 2.62 -6.22 1.56; O(l) 6.21 -0.60 2.82; O(l) 2.45 4.11 2.81"}}, "notes": ["In RPBE the reactant lies above the free molecule at this structure, so barriers and rates from that state mean little there."], "doubts": ["Some of these results are doubtful; see the notes after them."], "notes_on_the_results": {"doubts": ["In rev-vdW-DF2 1 of 4 starts of MoO2(acac)2* on the clean face didn't stay as they were. The lowest of those became MoO(acac)2* + O*, 0.04 eV below the given state, which may be short-lived."]}, "run_times": ["a search for a fragment's layers with the learned potential PET-MAD (166 atoms): 9,360 s on 16 vCPUs (AMD EPYC).", "anneals by molecular dynamics, and relaxations with a learned potential, and not DFT (132 atoms): 78 s on one shared H100.", "relaxations with a learned potential, and not DFT (132 atoms): 2 s on one shared H100.", "rev-vdW-DF2 relaxation of a slab in our DFT code, 4 runs (132 atoms): 332 to 587 s each on 16 vCPUs (AMD EPYC, Intel Xeon).", "rev-vdW-DF2 single point on a slab in our DFT code, with a search for lower electronic states, 2 runs (132 atoms): 164 to 453 s each on 16 vCPUs (AMD EPYC, Intel Xeon).", "a search for a fragment's poses with the learned potential PET-MAD (131 atoms): 2,301 s on 16 vCPUs (AMD EPYC).", "a search for a step's saddles with the learned potential PET-MAD, 2 runs (131 to 163 atoms): 603 to 2,959 s each on 16 vCPUs (AMD EPYC, Intel Xeon).", "a search for a fragment's poses among spectators with the learned potential PET-MAD (163 atoms): 2,706 s on 16 vCPUs (AMD EPYC).", "rev-vdW-DF2 search for a saddle and its ends in our DFT code, with the learned potential PET-MAD choosing the steps (163 atoms): 5,340 s on 16 vCPUs (Intel Xeon).", "a run of our DFT code that needed more memory, 3 runs (132 to 163 atoms): 203 to 1,053 s each on 16 vCPUs (AMD EPYC, Intel Xeon).", "rev-vdW-DF2 single point on a slab in our DFT code, with a search for lower electronic states, 2 runs (132 to 163 atoms): 1,203 to 1,333 s each on 32 vCPUs (Intel Xeon).", "r²SCAN+rVV10 single point on a slab in our DFT code, with a search for lower electronic states, 2 runs (132 to 163 atoms): 353 to 420 s each on 16 vCPUs (AMD EPYC).", "optB88-vdW single point on a slab in our DFT code, with a search for lower electronic states, 2 runs (132 to 163 atoms): 129 to 203 s each on 16 vCPUs (AMD EPYC, Intel Xeon).", "RPBE single point on a slab in our DFT code, with a search for lower electronic states, 2 runs (132 to 163 atoms): 145 to 350 s each on 16 vCPUs (AMD EPYC, Intel Xeon).", "rev-vdW-DF2 force constants of an adsorbate by finite differences in our DFT code, 2 runs (163 atoms): 2,500 to 2,989 s each on 32 vCPUs (AMD EPYC, Intel Xeon).", "rev-vdW-DF2 force constants of an adsorbate by finite differences in our DFT code, 4 runs (163 atoms): 2,960 to 6,971 s each on 16 vCPUs (AMD EPYC, Intel Xeon)."]}